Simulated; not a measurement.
{"formula": "Ba2Zn2P2O", "space_group": "C2/m", "property": "refractive index and optical absorption", "method": {"name": "r²SCAN by independent particles, moved to HSE06's gap, without excitons, local fields, phonons or spin–orbit coupling", "program": "our DFT code", "known_error": "In our tests on 54 crystals with direct gaps over 1.2 eV, it missed the refractive index measured below the gap by 3% on average, while Abbe numbers were about a quarter too high, and absorption near the edge was often only half the measured."}, "notes": ["The onsets share the error of HSE06's gap. In our tests on 150 semiconductors to which it gave 1 to 4 eV, HSE06 missed the measured gap by 0.3 eV on average, and was up to about 1 eV too narrow in ionic ones.", "Coordinates of k are in the reciprocal axes of the conventional cell.", "The remaining notes are on the crystal's structure and ground state.", "The gap of an oxide of Zn, Cd, In or tetravalent Sn in r²SCAN is often half the real one."], "caution": "Some of these results are doubtful; see the notes after them.", "values": {"refractive_index_at_long_wavelengths": 2.75, "electronic_permittivity": 7.56, "refractive_index_at_589_nm": 3.11, "refractive_index_at_589_nm_by_polarisation": {"nearly perpendicular to the bc plane": 2.88, "at 5° from c": 3.19, "along b": 3.26}, "birefringence_at_long_wavelengths": 0.223, "birefringence_at_589_nm": 0.375, "abbe_number": null, "onset_of_direct_absorption_at_1_per_μm_eV": 2.17, "onset_above_band_gap_eV": 0.55, "onset_of_direct_absorption_at_10_per_μm_eV": 2.81, "direct_absorption_at_589_nm_per_μm": 0.46, "efficiency_of_an_ideal_solar_cell_0.5_μm_thick_by_direct_absorption_percent": 15.2}, "structure": {"cell": {"a": 12.029, "b": 4.027, "c": 7.359, "beta": 122.38}, "sites": [["Ba", "4i", 0.4535, 0, 0.7087], ["Zn", "4i", 0.1951, 0, 0.0826], ["P", "4i", 0.1927, 0, 0.7348], ["O", "2a", 0, 0, 0]], "relaxed_in": "r²SCAN", "starting_structure": "a calculated one from the Open Quantum Materials Database"}, "ground_state": {"method": "r²SCAN", "program": "our DFT code", "energy_above_hull_meV_per_atom": 15, "magnetic_order": "none"}, "repeats": [{"of": "an absorption spectrum", "report": ["Where the record gives no value, any figure that this repeat has for it isn't a value either.", "Optical spectrum by independent particles, in VASP with r²SCAN, on the structure that r²SCAN relaxed in our DFT code, without excitons, local fields, phonons or spin–orbit coupling. It takes from our DFT code what the highest bands add to ε₁. VASP's own direct gap at our DFT code's k-point is 1.30 eV, against 1.30 in our DFT code. VASP's spectrum is moved to the first run's gaps in HSE06, which weren't repeated here. VASP's usual k-meshes left some of the spectrum's values unsettled, so they are all from a denser run.", "It gives: Kane energy of the transition across the least direct gap, 0.00 eV; photon energy at which absorption reaches 1 per μm, 2.21 eV; height of the onset of absorption above the band gap, 0.59 eV; spread of the onset of absorption between polarisations, 0.44 eV; refractive index at 589 nm, 3.10; electronic permittivity by independent particles, 7.55; long-wave birefringence by independent particles, 0.217; limiting solar efficiency of a film 500 nm thick, 14.0%.", "What follows moves so much on a coarser k-mesh that VASP's result doesn't count as converged, and so it is set aside: absorption coefficient at 589 nm, 0.31 per μm (0.41 per μm on the coarser); birefringence at 589 nm, 0.362 (0.374 on the coarser)."]}], "notes_on_the_results": {"notes": ["Every transition is moved up by 0.42 eV, which makes the least direct gap 1.71 eV, as in HSE06. The band gap in HSE06 is 1.62 eV, and without phonons nothing is absorbed between the two.", "The transition across r²SCAN's least direct gap, at the zone-boundary point k = (1, 0, 0), is forbidden or nearly so: its Kane energy 2|p|²/m is under 0.01 eV. The first transition at that point whose mean Kane energy is 1 eV or more lies 1.04 eV higher.", "Direct absorption that is under 1 per μm, but can still matter in a thick piece, begins at the least direct gap of 1.71 eV.", "Some polarisation reaches 1 per μm at 2.06 eV, and at 2.59 eV all of them do, a spread of 0.53 eV. The first polarisation lies along b and the last at 50° from a, 90° apart.", "Up to 9 eV, the mean ε₂, smoothed, has a peak of 12 at 4.4 eV.", "Light of 589 nm lies above the direct gap, so the index there is the real part of a complex one, which we haven't tested and which can change fast with the wavelength. The mean index rises by 0.2882 from 656 to 486 nm, for an Abbe number of 7.3, which doesn't count, since the crystal absorbs at or near those wavelengths.", "Sunlight (AM1.5G) offers 24.8 mA/cm² above the band gap of 1.62 eV, of which a film 500 nm thick on a mirror, with no reflection at its front, absorbs 12.7 by direct transitions. With only the radiative loss of a perfect absorber with that gap, a film's efficiency would be 15.2%."]}, "run_times": {"this_property": ["Our DFT code, HSE06 single point with band energies (7 atoms, 108 k-points, bands at 2 k-points): 17 s on 16 vCPUs (AMD EPYC).", "Our DFT code, r²SCAN single point with independent-particle optics, 2 runs (7 atoms, 120 k-points): 11 s (1 k-point for the optics, 21 empty bands) and 4.0 min (40 empty bands) on 4 vCPUs (AMD EPYC).", "Together these used 21 vCPU-minutes."]}}